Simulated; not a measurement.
{"formula": "Sr2InSnO6", "space_group": "P2_1/c", "property": "Mössbauer parameters", "of": {"nucleus": "119Sn"}, "method": {"name": "r²SCAN", "program": "dft", "known_error": "In our tests its isomer shifts missed 27 measured ones by 0.12 mm/s on average, and its splittings were typically a quarter off, and too large for tin(II)."}, "notes": ["The parameters are for atoms at rest. Velocities are for the γ ray of 23.87 keV. The splitting has the sign of eQVzz, for the excited level's tabulated quadrupole moment Q of −132 mb (Stone, IAEA, INDC(NDS)-0833, 2021).", "The hyperfine field rests on the calculated magnetic order, leaves out its orbital and dipolar parts, and isn't given as a value. At Sb in Pd₂MnSb it was 15% too large (Phys. Rev. C 13, OSTI 7362589).", "The isomer shift is against CaSnO₃ or SnO₂, from the density at the nucleus by a straight line that is fitted to the measured shifts of 27 sites. How well it ranks similar crystals hasn't been tested.", "Spin–orbit coupling is left out, which can move the gradients at and beside In and Sn. In our tests it moved some heavy elements' by next to nothing, and Bi's in Bi₂Se₃ by over half.", "The gradients are those of the magnetic state, whose order, uneven filling of the orbitals or slight distortion can give a site a gradient or an asymmetry that the structure's symmetry forbids.", "The remaining notes are on the crystal's structure and ground state.", "r²SCAN can give a metal moments that are too large, or that the real one lacks, and can choose the wrong order."], "caution": "The crystal's structure or ground state is in some doubt; see the notes after the results.", "structure": {"cell": {"a": 5.821, "b": 5.791, "c": 10.021, "beta": 125.23}, "sites": [["Sr", "4e", 0.2417, 0.0327, 0.7489], ["In", "2a", 0, 0, 0], ["Sn", "2d", 0.5, 0, 0.5], ["O", "4e", 0.1808, 0.2102, 0.46], ["O", "4e", 0.2475, 0.7221, 0.457], ["O", "4e", 0.3334, 0.0199, 0.2556]], "relaxed_in": "r²SCAN", "starting_structure": "a calculated one from the Alexandria database"}, "values": {"sites": {"Sn": {"isomer_shift_mm_per_s": 0.1, "quadrupole_splitting_mm_per_s": -0.11, "Vzz_1e21_V_per_m2": 1.31, "asymmetry": 0.18, "Vzz_axis": "at 62° to its shortest bond (to O)", "contact_hyperfine_field_T": null}}}, "ground_state": {"method": "r²SCAN", "program": "dft", "energy_above_hull_meV_per_atom": 104, "magnetic_order": "ferromagnetic"}, "notes_on_the_results": {"notes": ["At Sn the calculation gives a contact hyperfine field of −19.4 T, counted as positive along the crystal's net spin moment.", "By Löwdin's projections, Sn's valence shell holds 0.75 s and 1.49 p electrons, of which the p orbital along the axis of Vzz holds 0.49 electrons, and the two across it 0.50 each on average. These counts move charge from anions to cations, so they compare only between sites with like neighbours, and to about 0.03 electron. In our tests an imbalance of under 0.2 electron followed the gradient poorly. In a few test crystals an s electron was worth about +3.6 mm/s of shift, and a p electron −0.4.", "The remaining notes are on the crystal's structure and ground state.", "The crystal's carriers and moments are those of holes in its anions' p bands. A functional without exact exchange spreads such holes too far, and so can a hybrid on the same symmetric structure. A real crystal would probably trap them, on single anions or in bonds between two, and not be a magnetic metal."]}, "run_times": {"this_property": ["r²SCAN single point with electric field gradients, 2 runs (20 atoms, spin-polarised): 62 s (350 k-points) and 1.7 min (672 k-points) on 16 vCPUs (AMD EPYC).", "r²SCAN single point (20 atoms, 350 k-points, spin-polarised): 73 s on 16 vCPUs (AMD EPYC).", "Together these used 64 vCPU-minutes."]}}